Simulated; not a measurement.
{"formula": "C6PF15", "space_group": "R-3", "property": "spin–orbit splittings at the band edges", "method": {"name": "r²SCAN with spin–orbit coupling", "program": "dft", "known_error": "In our tests on 11 semiconductors with no atom heavier than tellurium, r²SCAN's split-off energies were typically 5% under the measured ones (in Carrier and Wei, arXiv:cond-mat/0403409), while its gaps are usually too narrow, and its spin splittings have had only one test against measurement (Sakano et al., arXiv:1205.3005)."}, "notes": ["The bands, and so the gap, were made self-consistent with spin–orbit coupling, with no atom moved.", "The crystal has an inversion, which with time reversal keeps every level twofold, so no band's spins are split.", "Coordinates of k are in the reciprocal axes of the conventional cell.", "The remaining notes are on the crystal's structure and ground state.", "In a crystal of molecules, the gap in r²SCAN+rVV10 was typically 35 to 45% narrower than by G₀W₀ in our tests."], "values": {"r²SCAN_gap_without_the_coupling_eV": 5.24, "r²SCAN_gap_with_the_coupling_eV": 5.24, "valence_top_at": "near k = (0.79, 0, 0.17)", "conduction_bottom_at": "near k = (0.33, 0.5, 0.33)", "valence_spin_splitting_meV": 0, "valence_spin_splitting_coefficient_α_eV_Å": 0, "conduction_spin_splitting_meV": 0, "conduction_spin_splitting_coefficient_α_eV_Å": 0}, "structure": {"cell": {"a": 13.198, "c": 10.484}, "sites": [["C", "18f", 0.0057, 0.1299, 0.2267], ["C", "18f", 0.0547, 0.8175, 0.6919], ["P", "6c", 0, 0, 0.3146], ["F", "18f", 0.0025, 0.2212, 0.4185], ["F", "18f", 0.0087, 0.6136, 0.4198], ["F", "18f", 0.0433, 0.8955, 0.8901], ["F", "18f", 0.0658, 0.5014, 0.3336], ["F", "18f", 0.097, 0.8814, 0.2138]], "relaxed_in": "r²SCAN+rVV10", "starting_structure": "a measured one from the Crystallography Open Database"}, "ground_state": {"method": "r²SCAN+rVV10", "program": "dft", "energy_above_hull_meV_per_atom": 361, "magnetic_order": "none"}, "notes_on_the_results": {"notes": ["Without the coupling, neither edge is a threefold level that lies clear of the other bands, so no split-off energy is given.", "The remaining notes are on the crystal's structure and ground state.", "Its volume ends 7% smaller than in the measured structure from which it began. The calculation leaves out thermal and zero-point expansion."]}, "run_times": {"this_property": ["r²SCAN single point (44 atoms, 3×3×3 k-mesh): 21 s on 4 vCPUs (Intel Xeon).", "r²SCAN single point (44 atoms, 100 k-points): 8 s on 16 vCPUs (AMD EPYC).", "r²SCAN single point with band energies, 2 runs (44 atoms, 3×3×3 k-mesh): 21 s (bands at 39 k-points) and 30 s (bands at 65 k-points) on 16 vCPUs (Intel Xeon).", "r²SCAN+SOC single point with band energies (44 atoms, 3×3×3 k-mesh, with a search for the band edges over many further k-points): 37 s on 16 vCPUs (Intel Xeon).", "Together these used 27 vCPU-minutes."]}}